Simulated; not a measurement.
{"material": "amorphous Ge₀.₈Hf₀.₂O₂ on GaN", "family": "amorphous insulators on GaN and silicon carbide", "design": {"channel": "GaN", "host": "Ge", "guest": "Hf", "share": 0.2, "nitrogen": 0}, "what": "one periodic stack of amorphous Ge₀.₈Hf₀.₂O₂ and GaN(0001), with two interfaces", "formula": "Ga120Hf8Ge32H18N120O89", "method": "Quenched from the melt with the learned potential PET-MAD, and partly relaxed in r²SCAN with the channel's inner planes held. The barriers use this stack's line-up, HSE06 edges for the channel, and dielectric-dependent PBE0 edges for the vibrating glass. The channel is two mirrored halves, whose backs are capped with hydrogen and face each other across a gap.", "check_against_measurements": {"summary": "Barriers for holes were compared with 18 photoemission values from three groups, mostly of simple oxides on GaN. A change of insulator within one group's values was 0.63 eV off, against 1.03 eV for predicting no change, but among the metal oxides alone it was hardly better than predicting no change. Barriers for electrons failed the same check (1.6 eV off, no better than no change), and oxynitrides, the interface's own dipole and the other properties are unchecked.", "properties": {"barrier for holes": {"bar": "missed, with an error in a change of 0.63 eV, where 0.5 was allowed and predicting no change gives 1.03", "least_change_taken_as_resolved": "0.65 eV"}}, "failed": {"barrier for electrons": "an error in a change of 1.63 eV, against a bar of 0.50 and 1.60 for predicting no change"}}, "known_limit": "Against 12 measured cases on GaN and SiC, ten of this method's conduction edges were within about 0.8 eV, as often high as low. MgO's was about 3 eV too low, and that of an oxide of Al and Ti 1.5 eV too high. So a change in the barrier for electrons between insulators was no better than predicting none.", "caveats": ["By our own rule, a cell is partly crystallised if its cations' strongest Bragg peak is over half a perfect crystal's. Glassy ones have 0.15 to 0.4 of it, and some lie between.", "The hybrid's gaps of these glasses can miss those of real films by about 2 eV either way. Silica's is 9.9 eV against a measured 8.9 (Afanas'ev and Stesmans, 2000), and MgO's barriers on GaN are 2.3 eV for holes and 0.1 for electrons, against a measured 1.2 and 2.8 (Supardan and colleagues, 2019)."], "quench_ps": 13.8, "partly_crystallised": false, "strongest_bragg_peak_of_the_cations": 0.229, "barriers_ev": {"electrons": 1.538, "holes": 1.864}, "r2scan_gap_at_one_k_point_ev": 1.837, "largest_force_left_ev_angstrom": 0.09, "structure_from_learned_potential": {"lattice_angstrom": [[9.567, 5.524, 0.0], [-9.567, 5.524, 0.0], [0.0, 0.0, 49.44]], "sites_fractional": [["Ga", 0.9973, 0.5016, 0.5676], ["Ga", 0.1663, 0.8312, 0.5656], ["Ga", 0.9981, 0.9947, 0.5681], ["Ga", 0.1563, 0.3263, 0.5699], ["Ga", 0.3278, 0.6641, 0.5668], ["Ga", 0.335, 0.1576, 0.571], ["Ga", 0.4981, 0.5016, 0.5693], ["Ga", 0.6657, 0.8319, 0.5657], ["Ga", 0.4977, 0.9961, 0.5665], ["Ga", 0.669, 0.3353, 0.5663], ["Ga", 0.8353, 0.6664, 0.5668], ["Ga", 0.8283, 0.168, 0.5609], ["N", 0.1641, 0.6621, 0.5533], ["N", 0.3333, 0.9981, 0.5536], ["N", 0.1675, 0.1639, 0.5574], ["N", 0.3254, 0.4928, 0.5559], ["N", 0.4981, 0.8286, 0.554], ["N", 0.4978, 0.3329, 0.5569], ["N", 0.6658, 0.6653, 0.5544], ["N", 0.8326, 0.0011, 0.5547], ["N", 0.6615, 0.1638, 0.5525], ["N", 0.8344, 0.5, 0.5531], ["N", 0.9998, 0.832, 0.5535], ["N", 0.9968, 0.3337, 0.5541], ["Ga", 0.1664, 0.6661, 0.5145], ["Ga", 0.3332, 0.0004, 0.5148], ["Ga", 0.1677, 0.1666, 0.5165], ["Ga", 0.3322, 0.4988, 0.5159], ["Ga", 0.4993, 0.8327, 0.5147], ["Ga", 0.4989, 0.3331, 0.5162], ["Ga", 0.6664, 0.6654, 0.515], ["Ga", 0.8336, 0.9989, 0.5143], ["Ga", 0.6647, 0.1663, 0.5136], ["Ga", 0.8341, 0.5002, 0.5145], ["Ga", 0.9999, 0.8327, 0.5147], ["Ga", 0.0017, 0.3355, 0.5144], ["N", 0.0, 0.5, 0.502], ["N", 0.1667, 0.8333, 0.502], ["N", 0.0, 0.0, 0.502], ["N", 0.1667, 0.3333, 0.502], ["N", 0.3333, 0.6667, 0.502], ["N", 0.3333, 0.1667, 0.502], ["N", 0.5, 0.5, 0.502], ["N", 0.6667, 0.8333, 0.502], ["N", 0.5, 0.0, 0.502], ["N", 0.6667, 0.3333, 0.502], ["N", 0.8333, 0.6667, 0.502], ["N", 0.8333, 0.1667, 0.502], ["Ga", 0.0, 0.5, 0.4624], ["Ga", 0.1667, 0.8333, 0.4624], ["Ga", 0.0, 0.0, 0.4624], ["Ga", 0.1667, 0.3333, 0.4624], ["Ga", 0.3333, 0.6667, 0.4624], ["Ga", 0.3333, 0.1667, 0.4624], ["Ga", 0.5, 0.5, 0.4624], ["Ga", 0.6667, 0.8333, 0.4624], ["Ga", 0.5, 0.0, 0.4624], ["Ga", 0.6667, 0.3333, 0.4624], ["Ga", 0.8333, 0.6667, 0.4624], ["Ga", 0.8333, 0.1667, 0.4624], ["N", 0.1667, 0.6667, 0.4495], ["N", 0.3333, 1.0, 0.4495], ["N", 0.1667, 0.1667, 0.4495], ["N", 0.3333, 0.5, 0.4495], ["N", 0.5, 0.8333, 0.4495], ["N", 0.5, 0.3333, 0.4495], ["N", 0.6667, 0.6667, 0.4495], ["N", 0.8333, 1.0, 0.4495], ["N", 0.6667, 0.1667, 0.4495], ["N", 0.8333, 0.5, 0.4495], ["N", 0.0, 0.8333, 0.4495], ["N", 1.0, 0.3333, 0.4495], ["Ga", 0.1667, 0.6667, 0.4099], ["Ga", 0.3333, 1.0, 0.4099], ["Ga", 0.1667, 0.1667, 0.4099], ["Ga", 0.3333, 0.5, 0.4099], ["Ga", 0.5, 0.8333, 0.4099], ["Ga", 0.5, 0.3333, 0.4099], ["Ga", 0.6667, 0.6667, 0.4099], ["Ga", 0.8333, 1.0, 0.4099], ["Ga", 0.6667, 0.1667, 0.4099], ["Ga", 0.8333, 0.5, 0.4099], ["Ga", 0.0, 0.8333, 0.4099], ["Ga", 1.0, 0.3333, 0.4099], ["N", 0.0, 0.5, 0.397], ["N", 0.1667, 0.8333, 0.397], ["N", 0.0, 0.0, 0.397], ["N", 0.1667, 0.3333, 0.397], ["N", 0.3333, 0.6667, 0.397], ["N", 0.3333, 0.1667, 0.397], ["N", 0.5, 0.5, 0.397], ["N", 0.6667, 0.8333, 0.397], ["N", 0.5, 0.0, 0.397], ["N", 0.6667, 0.3333, 0.397], ["N", 0.8333, 0.6667, 0.397], ["N", 0.8333, 0.1667, 0.397], ["Ga", 0.0, 0.5, 0.3574], ["Ga", 0.1667, 0.8333, 0.3574], ["Ga", 0.0, 0.0, 0.3574], ["Ga", 0.1667, 0.3333, 0.3574], ["Ga", 0.3333, 0.6667, 0.3574], ["Ga", 0.3333, 0.1667, 0.3574], ["Ga", 0.5, 0.5, 0.3574], ["Ga", 0.6667, 0.8333, 0.3574], ["Ga", 0.5, 0.0, 0.3574], ["Ga", 0.6667, 0.3333, 0.3574], ["Ga", 0.8333, 0.6667, 0.3574], ["Ga", 0.8333, 0.1667, 0.3574], ["N", 0.1667, 0.6667, 0.3444], ["N", 0.3333, 1.0, 0.3444], ["N", 0.1667, 0.1667, 0.3444], ["N", 0.3333, 0.5, 0.3444], ["N", 0.5, 0.8333, 0.3444], ["N", 0.5, 0.3333, 0.3444], ["N", 0.6667, 0.6667, 0.3444], ["N", 0.8333, 1.0, 0.3444], ["N", 0.6667, 0.1667, 0.3444], ["N", 0.8333, 0.5, 0.3444], ["N", 0.0, 0.8333, 0.3444], ["N", 1.0, 0.3333, 0.3444], ["H", 0.3333, 1.0, 0.3238], ["H", 0.1667, 0.1667, 0.3238], ["H", 0.3333, 0.5, 0.3238], ["H", 0.5, 0.8333, 0.3238], ["H", 0.6667, 0.6667, 0.3238], ["H", 0.6667, 0.1667, 0.3238], ["H", 0.8333, 0.5, 0.3238], ["H", 0.0, 0.8333, 0.3238], ["H", 1.0, 0.3333, 0.3238], ["Ga", 0.0006, 0.4961, 0.9997], ["Ga", 0.1663, 0.8326, 0.0028], ["Ga", 0.0001, 0.0022, 0.9983], ["Ga", 0.1707, 0.3396, 0.9988], ["Ga", 0.3358, 0.6689, 0.0018], ["Ga", 0.3526, 0.1745, 0.9993], ["Ga", 0.5093, 0.5104, 0.9992], ["Ga", 0.6712, 0.8418, 0.0021], ["Ga", 0.5002, 0.997, 0.0001], ["Ga", 0.6515, 0.3191, 0.9991], ["Ga", 0.8363, 0.664, 0.0001], ["Ga", 0.8354, 0.1694, 0.9987], ["N", 0.1655, 0.6635, 0.0142], ["N", 0.3347, 0.0018, 0.0133], ["N", 0.1762, 0.1699, 0.0095], ["N", 0.3402, 0.504, 0.0127], ["N", 0.4994, 0.8333, 0.0143], ["N", 0.5038, 0.3443, 0.0142], ["N", 0.6753, 0.6744, 0.013], ["N", 0.8407, 0.0091, 0.014], ["N", 0.6652, 0.163, 0.0127], ["N", 0.8278, 0.4902, 0.0111], ["N", 0.9987, 0.8337, 0.0128], ["N", 0.0024, 0.3334, 0.0133], ["Ga", 0.1664, 0.6655, 0.053], ["Ga", 0.334, 0.0008, 0.0526], ["Ga", 0.1682, 0.1672, 0.051], ["Ga", 0.3345, 0.5001, 0.0522], ["Ga", 0.4998, 0.8335, 0.0531], ["Ga", 0.5006, 0.335, 0.0529], ["Ga", 0.6677, 0.6674, 0.0524], ["Ga", 0.8351, 0.0023, 0.0526], ["Ga", 0.667, 0.1662, 0.0522], ["Ga", 0.8324, 0.4979, 0.0517], ["Ga", 0.9992, 0.8338, 0.0524], ["Ga", 0.0001, 0.3331, 0.0522], ["N", 0.0, 0.5, 0.0655], ["N", 0.1667, 0.8333, 0.0655], ["N", 0.0, 0.0, 0.0655], ["N", 0.1667, 0.3333, 0.0655], ["N", 0.3333, 0.6667, 0.0655], ["N", 0.3333, 0.1667, 0.0655], ["N", 0.5, 0.5, 0.0655], ["N", 0.6667, 0.8333, 0.0655], ["N", 0.5, 0.0, 0.0655], ["N", 0.6667, 0.3333, 0.0655], ["N", 0.8333, 0.6667, 0.0655], ["N", 0.8333, 0.1667, 0.0655], ["Ga", 0.0, 0.5, 0.1051], ["Ga", 0.1667, 0.8333, 0.1051], ["Ga", 0.0, 0.0, 0.1051], ["Ga", 0.1667, 0.3333, 0.1051], ["Ga", 0.3333, 0.6667, 0.1051], ["Ga", 0.3333, 0.1667, 0.1051], ["Ga", 0.5, 0.5, 0.1051], ["Ga", 0.6667, 0.8333, 0.1051], ["Ga", 0.5, 0.0, 0.1051], ["Ga", 0.6667, 0.3333, 0.1051], ["Ga", 0.8333, 0.6667, 0.1051], ["Ga", 0.8333, 0.1667, 0.1051], ["N", 0.1667, 0.6667, 0.118], ["N", 0.3333, 1.0, 0.118], ["N", 0.1667, 0.1667, 0.118], ["N", 0.3333, 0.5, 0.118], ["N", 0.5, 0.8333, 0.118], ["N", 0.5, 0.3333, 0.118], ["N", 0.6667, 0.6667, 0.118], ["N", 0.8333, 1.0, 0.118], ["N", 0.6667, 0.1667, 0.118], ["N", 0.8333, 0.5, 0.118], ["N", 0.0, 0.8333, 0.118], ["N", 1.0, 0.3333, 0.118], ["Ga", 0.1667, 0.6667, 0.1576], ["Ga", 0.3333, 1.0, 0.1576], ["Ga", 0.1667, 0.1667, 0.1576], ["Ga", 0.3333, 0.5, 0.1576], ["Ga", 0.5, 0.8333, 0.1576], ["Ga", 0.5, 0.3333, 0.1576], ["Ga", 0.6667, 0.6667, 0.1576], ["Ga", 0.8333, 1.0, 0.1576], ["Ga", 0.6667, 0.1667, 0.1576], ["Ga", 0.8333, 0.5, 0.1576], ["Ga", 0.0, 0.8333, 0.1576], ["Ga", 1.0, 0.3333, 0.1576], ["N", 0.0, 0.5, 0.1705], ["N", 0.1667, 0.8333, 0.1705], ["N", 0.0, 0.0, 0.1705], ["N", 0.1667, 0.3333, 0.1705], ["N", 0.3333, 0.6667, 0.1705], ["N", 0.3333, 0.1667, 0.1705], ["N", 0.5, 0.5, 0.1705], ["N", 0.6667, 0.8333, 0.1705], ["N", 0.5, 0.0, 0.1705], ["N", 0.6667, 0.3333, 0.1705], ["N", 0.8333, 0.6667, 0.1705], ["N", 0.8333, 0.1667, 0.1705], ["Ga", 0.0, 0.5, 0.2101], ["Ga", 0.1667, 0.8333, 0.2101], ["Ga", 0.0, 0.0, 0.2101], ["Ga", 0.1667, 0.3333, 0.2101], ["Ga", 0.3333, 0.6667, 0.2101], ["Ga", 0.3333, 0.1667, 0.2101], ["Ga", 0.5, 0.5, 0.2101], ["Ga", 0.6667, 0.8333, 0.2101], ["Ga", 0.5, 0.0, 0.2101], ["Ga", 0.6667, 0.3333, 0.2101], ["Ga", 0.8333, 0.6667, 0.2101], ["Ga", 0.8333, 0.1667, 0.2101], ["N", 0.1667, 0.6667, 0.2231], ["N", 0.3333, 1.0, 0.2231], ["N", 0.1667, 0.1667, 0.2231], ["N", 0.3333, 0.5, 0.2231], ["N", 0.5, 0.8333, 0.2231], ["N", 0.5, 0.3333, 0.2231], ["N", 0.6667, 0.6667, 0.2231], ["N", 0.8333, 1.0, 0.2231], ["N", 0.6667, 0.1667, 0.2231], ["N", 0.8333, 0.5, 0.2231], ["N", 0.0, 0.8333, 0.2231], ["N", 1.0, 0.3333, 0.2231], ["H", 0.3333, 1.0, 0.2437], ["H", 0.1667, 0.1667, 0.2437], ["H", 0.3333, 0.5, 0.2437], ["H", 0.5, 0.8333, 0.2437], ["H", 0.6667, 0.6667, 0.2437], ["H", 0.6667, 0.1667, 0.2437], ["H", 0.8333, 0.5, 0.2437], ["H", 0.0, 0.8333, 0.2437], ["H", 1.0, 0.3333, 0.2437], ["Ge", 0.3158, 0.4987, 0.8475], ["O", 0.1542, 0.2043, 0.9019], ["O", 0.0772, 0.2804, 0.605], ["Ge", 0.1889, 0.5282, 0.9459], ["O", 0.7906, 0.7495, 0.6471], ["O", 0.7024, 0.2307, 0.8262], ["O", 0.1186, 0.7188, 0.7432], ["O", 0.1769, 0.81, 0.6011], ["O", 0.9096, 0.9949, 0.7182], ["Hf", 0.5168, 0.8204, 0.6856], ["O", 0.1969, 0.0007, 0.8812], ["O", 0.6572, 0.7811, 0.6991], ["Hf", 0.1445, 0.4176, 0.6925], ["Ge", 0.6821, 0.5341, 0.7422], ["Hf", 0.3435, 0.2838, 0.7322], ["Ge", 0.3381, 0.8057, 0.8443], ["O", 0.2409, 0.4914, 0.915], ["O", 0.7293, 0.3171, 0.5992], ["O", 0.2937, 0.9599, 0.7692], ["Ge", 0.5324, 0.4093, 0.8577], ["Ge", 0.8887, 0.9924, 0.8082], ["O", 0.3847, 0.2538, 0.8653], ["Hf", 0.1865, 0.7107, 0.6313], ["O", 0.694, 0.4337, 0.8672], ["O", 0.9351, 0.7744, 0.7017], ["O", 0.0568, 0.1478, 0.8113], ["O", 0.3487, 0.6575, 0.8342], ["O", 0.554, 0.4065, 0.8211], ["O", 0.3502, 0.1258, 0.607], ["O", 0.0304, 0.794, 0.9207], ["O", 0.1572, 0.3979, 0.8637], ["O", 0.1333, 0.1811, 0.7549], ["O", 0.0627, 0.437, 0.7273], ["Ge", 0.3075, 0.8288, 0.9478], ["O", 0.3301, 0.6838, 0.9631], ["O", 0.3519, 0.3323, 0.7743], ["O", 0.0318, 0.7845, 0.7925], ["O", 0.1727, 0.3838, 0.9636], ["O", 0.0335, 0.5122, 0.605], ["Ge", 0.4257, 0.0414, 0.6249], ["O", 0.6344, 0.4693, 0.7756], ["O", 0.3401, 0.8112, 0.8789], ["O", 0.3387, 0.8938, 0.6464], ["O", 0.8399, 0.6327, 0.9619], ["O", 0.1595, 0.8132, 0.966], ["O", 0.8871, 0.8666, 0.829], ["O", 0.4912, 0.5309, 0.6061], ["Ge", 0.1707, 0.7901, 0.7775], ["O", 0.6619, 0.528, 0.9115], ["Hf", 0.1633, 0.8177, 0.8901], ["Ge", 0.8096, 0.9332, 0.9456], ["O", 0.1679, 0.792, 0.843], ["Ge", 0.1201, 0.3403, 0.8981], ["O", 0.3467, 0.9551, 0.9218], ["O", 0.552, 0.1757, 0.6464], ["O", 0.7526, 0.7139, 0.7448], ["O", 0.1389, 0.4827, 0.651], ["O", 0.8032, 0.0403, 0.9207], ["Ge", 0.8228, 0.1291, 0.6657], ["O", 0.847, 0.2696, 0.6402], ["O", 0.3219, 0.6266, 0.7455], ["O", 0.5229, 0.0002, 0.6026], ["Hf", 0.4651, 0.0273, 0.75], ["Ge", 0.8463, 0.6327, 0.6358], ["O", 0.5014, 0.2171, 0.9705], ["O", 0.4052, 0.874, 0.7162], ["Ge", 0.4797, 0.4666, 0.7958], ["O", 0.0317, 0.529, 0.9619], ["O", 0.8958, 0.5117, 0.9173], ["O", 0.9431, 0.6853, 0.8729], ["Ge", 0.0287, 0.3775, 0.6252], ["Hf", 0.9703, 0.7434, 0.8314], ["Ge", 0.492, 0.6781, 0.6181], ["Ge", 0.985, 0.3642, 0.7585], ["O", 0.4595, 0.9477, 0.8247], ["O", 0.8501, 0.5515, 0.8214], ["O", 0.8359, 0.2311, 0.9642], ["O", 0.0129, 0.6858, 0.6469], ["O", 0.4034, 0.2122, 0.9215], ["O", 0.9542, 0.3079, 0.9082], ["O", 0.8793, 0.416, 0.7741], ["Ge", 0.6214, 0.0675, 0.8101], ["O", 0.8829, 0.9464, 0.7739], ["O", 0.7423, 0.4645, 0.6502], ["O", 0.8771, 0.1831, 0.7525], ["O", 0.5447, 0.5354, 0.9627], ["O", 0.5033, 0.7323, 0.6506], ["O", 0.4159, 0.1565, 0.7297], ["Ge", 0.001, 0.6537, 0.941], ["O", 0.6601, 0.8229, 0.6046], ["O", 0.5249, 0.453, 0.7252], ["O", 0.8189, 0.5149, 0.727], ["O", 0.3414, 0.6759, 0.6049], ["Ge", 0.8094, 0.8134, 0.7153], ["O", 0.183, 0.6837, 0.9253], ["Ge", 0.4832, 0.1237, 0.9378], ["O", 0.4647, 0.9716, 0.9631], ["Ge", 0.2874, 0.167, 0.8944], ["O", 0.753, 0.779, 0.9277], ["O", 0.1059, 0.6475, 0.6969], ["O", 0.2457, 0.3225, 0.7025], ["Ge", 0.402, 0.7107, 0.776], ["O", 0.6579, 0.0261, 0.6785], ["O", 0.8092, 0.6152, 0.6017], ["Ge", 0.2574, 0.6975, 0.7206], ["Ge", 0.8074, 0.5491, 0.8924], ["O", 0.5984, 0.1487, 0.7796], ["O", 0.2511, 0.7037, 0.792], ["O", 0.9653, 0.2422, 0.6842], ["Ge", 0.6885, 0.6155, 0.942], ["O", 0.514, 0.886, 0.769], ["O", 0.3213, 0.6311, 0.6934], ["O", 0.6495, 0.189, 0.9223], ["O", 0.4993, 0.6308, 0.7875], ["Ge", 0.821, 0.8854, 0.6252], ["Ge", 0.9793, 0.6577, 0.7167], ["Ge", 0.1764, 0.2799, 0.7899], ["O", 0.9702, 0.9965, 0.962], ["Ge", 0.9505, 0.0759, 0.7496], ["O", 0.4784, 0.5345, 0.8611], ["Ge", 0.8108, 0.1965, 0.9297], ["Ge", 0.7036, 0.3116, 0.6334], ["O", 0.8644, 0.0347, 0.6432], ["Hf", 0.7349, 0.3838, 0.8016], ["O", 0.6707, 0.8916, 0.9675], ["O", 0.7401, 0.0064, 0.8135], ["O", 0.3086, 0.4013, 0.817], ["O", 0.1204, 0.3972, 0.7814], ["O", 0.9528, 0.9299, 0.6025]]}, "structure_after_r2scan": {"lattice_angstrom": [[9.567, 5.524, 0.0], [-9.567, 5.524, 0.0], [0.0, 0.0, 49.44]], "sites_fractional": [["Ga", 0.9978, 0.5012, 0.5674], ["Ga", 0.1662, 0.8305, 0.5662], ["Ga", 0.9976, 0.9936, 0.5684], ["Ga", 0.1561, 0.3259, 0.5699], ["Ga", 0.3276, 0.6636, 0.567], ["Ga", 0.3348, 0.157, 0.5713], ["Ga", 0.4979, 0.5009, 0.5694], ["Ga", 0.6656, 0.8312, 0.5657], ["Ga", 0.4976, 0.9957, 0.5669], ["Ga", 0.6689, 0.3344, 0.5663], ["Ga", 0.8342, 0.6648, 0.5668], ["Ga", 0.8286, 0.1676, 0.5615], ["N", 0.1645, 0.6623, 0.5534], ["N", 0.3331, 0.9975, 0.5538], ["N", 0.1671, 0.1633, 0.5575], ["N", 0.3255, 0.4927, 0.556], ["N", 0.498, 0.8283, 0.5541], ["N", 0.4975, 0.3322, 0.557], ["N", 0.6653, 0.6646, 0.5543], ["N", 0.8326, 0.0005, 0.5548], ["N", 0.6615, 0.163, 0.5527], ["N", 0.8344, 0.4993, 0.5532], ["N", 0.9995, 0.831, 0.5538], ["N", 0.9969, 0.3333, 0.5541], ["Ga", 0.1666, 0.6663, 0.5146], ["Ga", 0.3332, 0.0002, 0.515], ["Ga", 0.1677, 0.1665, 0.5166], ["Ga", 0.3322, 0.4988, 0.5159], ["Ga", 0.4992, 0.8327, 0.5148], ["Ga", 0.4988, 0.333, 0.5162], ["Ga", 0.6663, 0.6654, 0.5151], ["Ga", 0.8336, 0.999, 0.5144], ["Ga", 0.6647, 0.1661, 0.5138], ["Ga", 0.8342, 0.5003, 0.5146], ["Ga", 0.0, 0.8326, 0.5149], ["Ga", 0.0015, 0.3354, 0.5145], ["N", 0.0, 0.5, 0.502], ["N", 0.1667, 0.8333, 0.502], ["N", 0.0, 0.0, 0.502], ["N", 0.1667, 0.3333, 0.502], ["N", 0.3333, 0.6667, 0.502], ["N", 0.3333, 0.1667, 0.502], ["N", 0.5, 0.5, 0.502], ["N", 0.6667, 0.8333, 0.502], ["N", 0.5, 0.0, 0.502], ["N", 0.6667, 0.3333, 0.502], ["N", 0.8333, 0.6667, 0.502], ["N", 0.8333, 0.1667, 0.502], ["Ga", 0.0, 0.5, 0.4624], ["Ga", 0.1667, 0.8333, 0.4624], ["Ga", 0.0, 0.0, 0.4624], ["Ga", 0.1667, 0.3333, 0.4624], ["Ga", 0.3333, 0.6667, 0.4624], ["Ga", 0.3333, 0.1667, 0.4624], ["Ga", 0.5, 0.5, 0.4624], ["Ga", 0.6667, 0.8333, 0.4624], ["Ga", 0.5, 0.0, 0.4624], ["Ga", 0.6667, 0.3333, 0.4624], ["Ga", 0.8333, 0.6667, 0.4624], ["Ga", 0.8333, 0.1667, 0.4624], ["N", 0.1667, 0.6667, 0.4495], ["N", 0.3333, 1.0, 0.4495], ["N", 0.1667, 0.1667, 0.4495], ["N", 0.3333, 0.5, 0.4495], ["N", 0.5, 0.8333, 0.4495], ["N", 0.5, 0.3333, 0.4495], ["N", 0.6667, 0.6667, 0.4495], ["N", 0.8333, 1.0, 0.4495], ["N", 0.6667, 0.1667, 0.4495], ["N", 0.8333, 0.5, 0.4495], ["N", 0.0, 0.8333, 0.4495], ["N", 1.0, 0.3333, 0.4495], ["Ga", 0.1667, 0.6667, 0.4099], ["Ga", 0.3333, 1.0, 0.4099], ["Ga", 0.1667, 0.1667, 0.4099], ["Ga", 0.3333, 0.5, 0.4099], ["Ga", 0.5, 0.8333, 0.4099], ["Ga", 0.5, 0.3333, 0.4099], ["Ga", 0.6667, 0.6667, 0.4099], ["Ga", 0.8333, 1.0, 0.4099], ["Ga", 0.6667, 0.1667, 0.4099], ["Ga", 0.8333, 0.5, 0.4099], ["Ga", 0.0, 0.8333, 0.4099], ["Ga", 1.0, 0.3333, 0.4099], ["N", 0.0, 0.5, 0.397], ["N", 0.1667, 0.8333, 0.397], ["N", 0.0, 0.0, 0.397], ["N", 0.1667, 0.3333, 0.397], ["N", 0.3333, 0.6667, 0.397], ["N", 0.3333, 0.1667, 0.397], ["N", 0.5, 0.5, 0.397], ["N", 0.6667, 0.8333, 0.397], ["N", 0.5, 0.0, 0.397], ["N", 0.6667, 0.3333, 0.397], ["N", 0.8333, 0.6667, 0.397], ["N", 0.8333, 0.1667, 0.397], ["Ga", 0.0, 0.5, 0.3574], ["Ga", 0.1667, 0.8333, 0.3574], ["Ga", 0.0, 0.0, 0.3574], ["Ga", 0.1667, 0.3333, 0.3574], ["Ga", 0.3333, 0.6667, 0.3574], ["Ga", 0.3333, 0.1667, 0.3574], ["Ga", 0.5, 0.5, 0.3574], ["Ga", 0.6667, 0.8333, 0.3574], ["Ga", 0.5, 0.0, 0.3574], ["Ga", 0.6667, 0.3333, 0.3574], ["Ga", 0.8333, 0.6667, 0.3574], ["Ga", 0.8333, 0.1667, 0.3574], ["N", 0.1667, 0.6667, 0.3444], ["N", 0.3333, 1.0, 0.3444], ["N", 0.1667, 0.1667, 0.3444], ["N", 0.3333, 0.5, 0.3444], ["N", 0.5, 0.8333, 0.3444], ["N", 0.5, 0.3333, 0.3444], ["N", 0.6667, 0.6667, 0.3444], ["N", 0.8333, 1.0, 0.3444], ["N", 0.6667, 0.1667, 0.3444], ["N", 0.8333, 0.5, 0.3444], ["N", 0.0, 0.8333, 0.3444], ["N", 1.0, 0.3333, 0.3444], ["H", 0.3333, 1.0, 0.3238], ["H", 0.1667, 0.1667, 0.3238], ["H", 0.3333, 0.5, 0.3238], ["H", 0.5, 0.8333, 0.3238], ["H", 0.6667, 0.6667, 0.3238], ["H", 0.6667, 0.1667, 0.3238], ["H", 0.8333, 0.5, 0.3238], ["H", 0.0, 0.8333, 0.3238], ["H", 1.0, 0.3333, 0.3238], ["Ga", 0.0002, 0.4974, 0.9997], ["Ga", 0.1663, 0.8339, 0.003], ["Ga", 0.9993, 0.003, 0.9985], ["Ga", 0.1702, 0.3406, 0.9988], ["Ga", 0.3355, 0.6695, 0.0016], ["Ga", 0.3519, 0.1753, 0.9993], ["Ga", 0.5093, 0.5112, 0.9994], ["Ga", 0.6712, 0.8431, 0.0021], ["Ga", 0.4998, 0.9978, 0.0001], ["Ga", 0.6517, 0.3209, 0.9991], ["Ga", 0.8358, 0.6653, 0.0002], ["Ga", 0.8348, 0.1713, 0.9988], ["N", 0.1656, 0.6645, 0.0142], ["N", 0.3349, 0.0029, 0.0134], ["N", 0.1756, 0.171, 0.0096], ["N", 0.3402, 0.5049, 0.0127], ["N", 0.4993, 0.8341, 0.0142], ["N", 0.5038, 0.3449, 0.0142], ["N", 0.6753, 0.6755, 0.0131], ["N", 0.8403, 0.0107, 0.014], ["N", 0.6645, 0.1643, 0.0127], ["N", 0.8281, 0.4919, 0.0112], ["N", 0.9986, 0.8348, 0.0129], ["N", 0.0021, 0.3348, 0.0132], ["Ga", 0.1664, 0.6656, 0.053], ["Ga", 0.3341, 0.001, 0.0527], ["Ga", 0.1682, 0.1674, 0.0509], ["Ga", 0.3344, 0.5003, 0.0521], ["Ga", 0.4996, 0.8336, 0.053], ["Ga", 0.5006, 0.3351, 0.0529], ["Ga", 0.6677, 0.6676, 0.0524], ["Ga", 0.8349, 0.0024, 0.0526], ["Ga", 0.6668, 0.1663, 0.0522], ["Ga", 0.8324, 0.4981, 0.0517], ["Ga", 0.999, 0.8339, 0.0524], ["Ga", 0.0, 0.3332, 0.0522], ["N", 0.0, 0.5, 0.0655], ["N", 0.1667, 0.8333, 0.0655], ["N", 0.0, 0.0, 0.0655], ["N", 0.1667, 0.3333, 0.0655], ["N", 0.3333, 0.6667, 0.0655], ["N", 0.3333, 0.1667, 0.0655], ["N", 0.5, 0.5, 0.0655], ["N", 0.6667, 0.8333, 0.0655], ["N", 0.5, 0.0, 0.0655], ["N", 0.6667, 0.3333, 0.0655], ["N", 0.8333, 0.6667, 0.0655], ["N", 0.8333, 0.1667, 0.0655], ["Ga", 0.0, 0.5, 0.1051], ["Ga", 0.1667, 0.8333, 0.1051], ["Ga", 0.0, 0.0, 0.1051], ["Ga", 0.1667, 0.3333, 0.1051], ["Ga", 0.3333, 0.6667, 0.1051], ["Ga", 0.3333, 0.1667, 0.1051], ["Ga", 0.5, 0.5, 0.1051], ["Ga", 0.6667, 0.8333, 0.1051], ["Ga", 0.5, 0.0, 0.1051], ["Ga", 0.6667, 0.3333, 0.1051], ["Ga", 0.8333, 0.6667, 0.1051], ["Ga", 0.8333, 0.1667, 0.1051], ["N", 0.1667, 0.6667, 0.118], ["N", 0.3333, 1.0, 0.118], ["N", 0.1667, 0.1667, 0.118], ["N", 0.3333, 0.5, 0.118], ["N", 0.5, 0.8333, 0.118], ["N", 0.5, 0.3333, 0.118], ["N", 0.6667, 0.6667, 0.118], ["N", 0.8333, 1.0, 0.118], ["N", 0.6667, 0.1667, 0.118], ["N", 0.8333, 0.5, 0.118], ["N", 0.0, 0.8333, 0.118], ["N", 1.0, 0.3333, 0.118], ["Ga", 0.1667, 0.6667, 0.1576], ["Ga", 0.3333, 1.0, 0.1576], ["Ga", 0.1667, 0.1667, 0.1576], ["Ga", 0.3333, 0.5, 0.1576], ["Ga", 0.5, 0.8333, 0.1576], ["Ga", 0.5, 0.3333, 0.1576], ["Ga", 0.6667, 0.6667, 0.1576], ["Ga", 0.8333, 1.0, 0.1576], ["Ga", 0.6667, 0.1667, 0.1576], ["Ga", 0.8333, 0.5, 0.1576], ["Ga", 0.0, 0.8333, 0.1576], ["Ga", 1.0, 0.3333, 0.1576], ["N", 0.0, 0.5, 0.1705], ["N", 0.1667, 0.8333, 0.1705], ["N", 0.0, 0.0, 0.1705], ["N", 0.1667, 0.3333, 0.1705], ["N", 0.3333, 0.6667, 0.1705], ["N", 0.3333, 0.1667, 0.1705], ["N", 0.5, 0.5, 0.1705], ["N", 0.6667, 0.8333, 0.1705], ["N", 0.5, 0.0, 0.1705], ["N", 0.6667, 0.3333, 0.1705], ["N", 0.8333, 0.6667, 0.1705], ["N", 0.8333, 0.1667, 0.1705], ["Ga", 0.0, 0.5, 0.2101], ["Ga", 0.1667, 0.8333, 0.2101], ["Ga", 0.0, 0.0, 0.2101], ["Ga", 0.1667, 0.3333, 0.2101], ["Ga", 0.3333, 0.6667, 0.2101], ["Ga", 0.3333, 0.1667, 0.2101], ["Ga", 0.5, 0.5, 0.2101], ["Ga", 0.6667, 0.8333, 0.2101], ["Ga", 0.5, 0.0, 0.2101], ["Ga", 0.6667, 0.3333, 0.2101], ["Ga", 0.8333, 0.6667, 0.2101], ["Ga", 0.8333, 0.1667, 0.2101], ["N", 0.1667, 0.6667, 0.2231], ["N", 0.3333, 1.0, 0.2231], ["N", 0.1667, 0.1667, 0.2231], ["N", 0.3333, 0.5, 0.2231], ["N", 0.5, 0.8333, 0.2231], ["N", 0.5, 0.3333, 0.2231], ["N", 0.6667, 0.6667, 0.2231], ["N", 0.8333, 1.0, 0.2231], ["N", 0.6667, 0.1667, 0.2231], ["N", 0.8333, 0.5, 0.2231], ["N", 0.0, 0.8333, 0.2231], ["N", 1.0, 0.3333, 0.2231], ["H", 0.3333, 1.0, 0.2437], ["H", 0.1667, 0.1667, 0.2437], ["H", 0.3333, 0.5, 0.2437], ["H", 0.5, 0.8333, 0.2437], ["H", 0.6667, 0.6667, 0.2437], ["H", 0.6667, 0.1667, 0.2437], ["H", 0.8333, 0.5, 0.2437], ["H", 0.0, 0.8333, 0.2437], ["H", 1.0, 0.3333, 0.2437], ["Ge", 0.3136, 0.5037, 0.8472], ["O", 0.1554, 0.2106, 0.9017], ["O", 0.0782, 0.2836, 0.6051], ["Ge", 0.1861, 0.531, 0.9458], ["O", 0.7915, 0.7515, 0.6473], ["O", 0.7012, 0.2413, 0.8275], ["O", 0.1162, 0.7239, 0.7428], ["O", 0.1805, 0.8115, 0.6017], ["O", 0.9082, 0.9967, 0.7184], ["Hf", 0.5142, 0.8251, 0.6851], ["O", 0.1963, 0.0058, 0.8814], ["O", 0.6534, 0.7856, 0.6994], ["Hf", 0.1444, 0.4208, 0.6925], ["Ge", 0.6805, 0.5373, 0.7419], ["Hf", 0.3422, 0.2845, 0.7322], ["Ge", 0.3401, 0.813, 0.8449], ["O", 0.2395, 0.4947, 0.9149], ["O", 0.7268, 0.3163, 0.5994], ["O", 0.2976, 0.9638, 0.7688], ["Ge", 0.5309, 0.4147, 0.8575], ["Ge", 0.8895, 0.9994, 0.8087], ["O", 0.3853, 0.2566, 0.8645], ["Hf", 0.1866, 0.7101, 0.6319], ["O", 0.6941, 0.4421, 0.8668], ["O", 0.9301, 0.7752, 0.7013], ["O", 0.0585, 0.1536, 0.8114], ["O", 0.3481, 0.6638, 0.8347], ["O", 0.5542, 0.4147, 0.821], ["O", 0.3488, 0.1247, 0.6074], ["O", 0.0294, 0.7992, 0.9208], ["O", 0.1548, 0.4028, 0.8635], ["O", 0.1314, 0.1823, 0.755], ["O", 0.059, 0.4412, 0.7266], ["Ge", 0.3078, 0.8322, 0.9479], ["O", 0.3282, 0.6854, 0.9631], ["O", 0.3509, 0.3339, 0.7742], ["O", 0.0373, 0.7938, 0.7928], ["O", 0.171, 0.3878, 0.9638], ["O", 0.0312, 0.5134, 0.6049], ["Ge", 0.424, 0.0402, 0.6252], ["O", 0.6334, 0.4736, 0.7754], ["O", 0.3418, 0.8188, 0.8796], ["O", 0.3398, 0.8937, 0.6473], ["O", 0.8402, 0.6379, 0.9619], ["O", 0.1598, 0.8161, 0.9662], ["O", 0.8898, 0.8741, 0.8292], ["O", 0.4897, 0.5298, 0.6063], ["Ge", 0.1725, 0.7948, 0.7771], ["O", 0.6607, 0.5311, 0.9115], ["Hf", 0.1633, 0.8236, 0.8905], ["Ge", 0.8096, 0.9357, 0.9454], ["O", 0.1705, 0.7991, 0.843], ["Ge", 0.1185, 0.3446, 0.8978], ["O", 0.3431, 0.9603, 0.9225], ["O", 0.5505, 0.1757, 0.6466], ["O", 0.7515, 0.7173, 0.7447], ["O", 0.1375, 0.4865, 0.6506], ["O", 0.8038, 0.0443, 0.9207], ["Ge", 0.8229, 0.1314, 0.6658], ["O", 0.8464, 0.2731, 0.6405], ["O", 0.3179, 0.6292, 0.7442], ["O", 0.5209, 0.9985, 0.603], ["Hf", 0.4704, 0.0328, 0.7502], ["Ge", 0.8454, 0.6336, 0.6357], ["O", 0.4976, 0.2179, 0.9702], ["O", 0.4034, 0.8778, 0.7154], ["Ge", 0.478, 0.4707, 0.7953], ["O", 0.0295, 0.5317, 0.9619], ["O", 0.8943, 0.517, 0.9173], ["O", 0.9446, 0.6907, 0.8728], ["Ge", 0.027, 0.3793, 0.625], ["Hf", 0.9734, 0.7507, 0.8315], ["Ge", 0.4915, 0.6774, 0.6183], ["Ge", 0.9829, 0.3685, 0.758], ["O", 0.4628, 0.9541, 0.8254], ["O", 0.853, 0.5594, 0.821], ["O", 0.8332, 0.2319, 0.9643], ["O", 0.0118, 0.6859, 0.6467], ["O", 0.4061, 0.2198, 0.9207], ["O", 0.954, 0.3135, 0.9086], ["O", 0.8785, 0.42, 0.7742], ["Ge", 0.6247, 0.078, 0.8117], ["O", 0.8778, 0.952, 0.7744], ["O", 0.7401, 0.4656, 0.6502], ["O", 0.8759, 0.1875, 0.7517], ["O", 0.5455, 0.5368, 0.9629], ["O", 0.504, 0.7326, 0.6506], ["O", 0.4199, 0.1622, 0.7301], ["Ge", 0.0002, 0.6584, 0.9411], ["O", 0.6599, 0.8223, 0.6046], ["O", 0.5222, 0.4555, 0.7255], ["O", 0.8174, 0.5176, 0.727], ["O", 0.3401, 0.6745, 0.6051], ["Ge", 0.8061, 0.8158, 0.715], ["O", 0.1817, 0.6879, 0.9254], ["Ge", 0.4815, 0.1285, 0.9374], ["O", 0.465, 0.973, 0.9632], ["Ge", 0.2884, 0.1735, 0.894], ["O", 0.754, 0.7822, 0.9273], ["O", 0.1041, 0.6543, 0.6963], ["O", 0.2453, 0.3281, 0.7032], ["Ge", 0.4006, 0.7131, 0.7745], ["O", 0.659, 0.0309, 0.6789], ["O", 0.8061, 0.617, 0.6019], ["Ge", 0.255, 0.7019, 0.7195], ["Ge", 0.8069, 0.5553, 0.8923], ["O", 0.5996, 0.152, 0.7806], ["O", 0.2523, 0.7071, 0.7912], ["O", 0.9684, 0.2432, 0.6835], ["Ge", 0.6879, 0.6192, 0.9419], ["O", 0.5141, 0.8874, 0.7675], ["O", 0.3183, 0.6345, 0.6922], ["O", 0.6484, 0.1921, 0.9224], ["O", 0.4968, 0.6336, 0.7865], ["Ge", 0.8211, 0.8863, 0.6253], ["Ge", 0.9774, 0.6618, 0.7166], ["Ge", 0.1759, 0.2841, 0.7895], ["O", 0.9687, 0.9988, 0.9623], ["Ge", 0.9484, 0.0792, 0.7496], ["O", 0.4744, 0.5374, 0.8614], ["Ge", 0.8093, 0.1995, 0.9297], ["Ge", 0.7014, 0.3123, 0.6335], ["O", 0.8593, 0.0351, 0.6429], ["Hf", 0.7349, 0.3917, 0.8018], ["O", 0.6701, 0.8901, 0.9674], ["O", 0.7446, 0.0188, 0.8151], ["O", 0.3073, 0.4076, 0.8166], ["O", 0.1187, 0.3999, 0.7806], ["O", 0.9558, 0.9343, 0.6031]]}, "definitions": "The barrier for holes is the channel's valence edge less the insulator's, and that for electrons is the insulator's conduction edge less the channel's. By our own rule, the glass's valence edge passes over one filled level for every 20 anions, which in oxides usually puts it 0.2 to 0.7 eV under the highest, and with nitrogen can put it further. Its conduction edge passes over up to as many empty levels that are spread over fewer than ten atoms.", "run_times": ["r²SCAN and HSE06 on the channel's crystal (4 atoms): 11 s on 16 vCPUs (Intel Xeon).", "melt, quench and vibrations of the glass with PET-MAD, 6 runs (105 atoms): 1,583 to 1,987 s each on 4 vCPUs (AMD EPYC).", "r²SCAN relaxation of the glass in the DFT code, 6 runs (105 atoms): 256 to 707 s each on 16 vCPUs (Intel Xeon).", "levels of the glass in the DFT code, once with HSE06 and twice with dielectric-dependent PBE0, 6 runs (105 atoms): 606 to 902 s each on 16 vCPUs (Intel Xeon).", "melt and quench of the insulator on the channel with PET-MAD, 10 runs (297 atoms): 825 to 1,916 s each on 16 vCPUs (AMD EPYC, Intel Xeon).", "r²SCAN relaxation of the stack in the DFT code, 10 runs (387 atoms): 425 to 1,431 s each on 16 vCPUs (Intel Xeon)."]}